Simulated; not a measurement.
{"step": "AlH2(N(CH3)2)* → AlH2* + N(CH3)2*", "face": "θ-CuAl₂(001)", "about": "Part of a network of reactions for the thermal atomic layer deposition of CuAl2 on itself. The slab was cut from the crystal at rev-vdW-DF2's lattice (a = 6.044, c = 4.870 Å), and is 7.1 Å thick, with its lowest 55% of atoms held and Al outermost. In rev-vdW-DF2 it had the lowest surface energy of 29 endings of 9 low-index faces that aren't polar, each in its smallest cell, at chemical potentials midway between those of the film's equilibria with its two neighbouring solids. In rev-vdW-DF2's tests of this slab with Cl, CO and an adatom, a finer k-mesh than the energies' moved an energy of adsorption by up to 0.07 eV (5.8%), a wider cell (where the site was the same) by 0.02 eV (1.8%), and more held layers by 0.10 eV (8.0%), where the percentages are of those energies' mean size. The film is taken to be this form of the crystal, though it may grow in another, or be amorphous.", "method": "Plane-wave PAW DFT in our DFT code. rev-vdW-DF2 made the structures and vibrations, from starts that learned potentials proposed, and r²SCAN+rVV10, optB88-vdW and RPBE are single points on those structures. optB88-vdW is close kin to rev-vdW-DF2, so their agreement shows little, and RPBE has no dispersion, so it binds large fragments too weakly. A star marks what is adsorbed. Each fragment is alone in its cell on a clean face, where a film that grows is crowded and rough. Energies are electronic, with no zero-point energy unless they say so. The slab is Al64Cu24, with its lowest 48 atoms held, in a cell of 1.46 nm² by 25 Å, with a dipole correction. Its k-mesh is 3×3 for structures and 3×3 for energies, which are extrapolated from a Gaussian smearing of 0.2 eV. Each energy had a search for lower electronic states. rev-vdW-DF2's also tested for a magnet, and the other methods have spin only where it found one. Wavenumbers are with the slab held still, so by the reduced mass the stretch of a bond to one of its atoms is too low, by up to about half where that atom is much the lighter. Reactants and products are each at their lowest found, and apart, from runs that aren't among those timed here. Free molecules and solids were relaxed in rev-vdW-DF2 too, in cells and meshes of their own, and each method has one cutoff for them and the slab. Atoms count as bonded within 1.22 times the sum of their covalent radii plus 0.1 Å, and hollows of different stacking aren't told apart.", "search": "The learned potential PET-MAD began 18 scans and 40 guesses with the bonds half made, and refined the lowest, which it also tried at 24 other places. Another learned potential climbed from 32 copies of the lowest tops. DFT tried 4 of the lowest paths, and a lower one may exist. Moves between sites and conformers are taken to be faster than the step. One calculator jumped between all these structures, which is the likely cause of any warning on its trajectory's energy.", "known_errors": ["Against 15 barriers of small molecules on Ru, Rh, Ir and NiAl, derived from measurements (three are those of functionals that match molecular beams, one of them RPBE), the mean absolute error was 0.41 eV (46% of the mean size) in rev-vdW-DF2, 0.50 (55%) in r²SCAN+rVV10, 0.35 (39%) in optB88-vdW and 0.16 (18%) in RPBE. On average rev-vdW-DF2 put the 7 from the gas 0.56 eV (77%) too low, the 5 splittings on the surface 0.29 eV (31%) too low and the 3 recombinations 0.28 eV (22%) too high. In rev-vdW-DF2, 29 differences between them of over 0.2 eV (0.87 on average) were 58% off, and 86% had the right sign. So rev-vdW-DF2 missed our pass mark (0.2 eV and 25%, with differences under 50% off and 85% right in sign). RPBE met it. Trends between faces are barely tested. No measured case had a halogen, a precursor or a large ligand, or was on Mo or a silicide.", "In all 26 whole reactions that were checked against tabulated enthalpies (of metal halides, carbonyls and RuO₄), all four methods put the way from the gaseous precursor to the film too far uphill, by a mean 1.6 to 1.9 eV a molecule (47% to 57% of the mean size). Their spread doesn't show this error, and how it's shared among the steps is unknown.", "A random 162 steps were searched again on PET-MAD alone, about three times as hard and from another seed. In rev-vdW-DF2 its top was over 0.1 eV lower (about 14% of a typical barrier) in 24, and that much higher in 11. Only 10 of the lower ones were converged saddles that lead to the products, and those were at most 0.5 eV lower.", "As a test of the program alone, VASP made r²SCAN+rVV10 single points on the same structures for 1099 steps of smaller fragments without spin. Its barriers differed from our DFT code's by a mean 0.004 eV (0.6% of their mean size), and by at most 0.03."], "outcome": "The top is a saddle that was converged on DFT's forces, with a negative curvature along its mode. DFT relaxations from its two sides gave the structures before and after it. Those could stop at 0.05 eV/Å, so either may be a shelf and no true minimum.", "top_above_the_reactants_eV": {"rev-vdW-DF2": 0.97, "r²SCAN+rVV10": 1.11, "optB88-vdW": 0.96, "RPBE": 0.82, "range": "0.29 eV, 30% of their mean size (0.15 eV without RPBE)"}, "top_above_the_free_molecule_eV": {"rev-vdW-DF2": -1.31, "r²SCAN+rVV10": -1.46, "optB88-vdW": -1.35, "RPBE": -0.6, "range": "0.86 eV, 73% of their mean size (0.15 eV without RPBE)", "signs": "agree"}, "reaction_energy_eV": {"rev-vdW-DF2": 0.42, "r²SCAN+rVV10": 0.36, "optB88-vdW": 0.5, "RPBE": 0.43, "range": "0.14 eV, 33% of their mean size (0.14 eV without RPBE)", "signs": "agree"}, "rates": {"about": "By transition-state theory, at kT/h over the highest in free energy of the top and the two sides, with no tunnelling, diffusion or count of equivalent paths. Where two fragments meet, a constant is per site, and is to be multiplied by both coverages. The adsorbate's atoms vibrate harmonically on a rigid slab, with imaginary modes and those under 50 cm⁻¹ raised to that, which understates the entropy of what is loosely bound.", "°C": [200, 300, 400], "forward": {"rev-vdW-DF2_zero_point_change_to_the_top_eV": -0.08, "rev-vdW-DF2_prefactor_over_the_top_at_300_°C_per_s": "3.0e+13", "log10_rate_constant_per_s": {"rev-vdW-DF2": [3.9, 5.7, 6.9], "r²SCAN+rVV10": [2.4, 4.4, 5.8], "optB88-vdW": [4.0, 5.7, 7.0], "RPBE": [5.4, 6.9, 7.9], "range": [3.0, 2.5, 2.1], "range_without_RPBE": [1.6, 1.3, 1.2]}}, "backward": {"rev-vdW-DF2_zero_point_change_to_the_top_eV": -0.02, "rev-vdW-DF2_prefactor_over_the_top_at_300_°C_per_s": "1.4e+13", "log10_rate_constant_per_s": {"rev-vdW-DF2": [7.5, 8.6, 9.3], "r²SCAN+rVV10": [5.5, 6.8, 7.8], "optB88-vdW": [8.4, 9.3, 9.9], "RPBE": [9.1, 9.9, 10.4], "range": [3.6, 3.1, 2.6], "range_without_RPBE": [2.9, 2.5, 2.1]}}, "from_the_gas": {"about": "Of an ideal gas that is trapped at every collision, and then either leaves or takes this step, on 15 sites a nm².", "collisions_per_site_and_s_at_10_Pa": [9400.0, 8600.0, 7900.0], "log10_chance_per_collision": {"rev-vdW-DF2": [0.0, 0.0, 0.0], "r²SCAN+rVV10": [0.0, 0.0, 0.0], "optB88-vdW": [0.0, 0.0, 0.0], "RPBE": [0.0, -0.1, -0.3], "range": [0.0, 0.1, 0.3], "range_without_RPBE": [0.0, 0.0, 0.0]}}}, "in_rev-vdW-DF2": {"apart": {"AlH2(N(CH3)2)*": "Al to 3 Al; N to 1 Al; H to 1 Al", "AlH2*": "Al to 4 Al and 1 Cu; H to 1 Al (×2)", "N(CH3)2*": "N to 2 Al"}, "along_the_path": {"before": {"eV_against_the_top_on_the_structures_mesh": -0.98, "parting_Al1–N6_Å": 1.95, "bonded": "Al to 3 Al; N to 1 Al; H to 1 Al"}, "top": {"eV_against_the_top_on_the_structures_mesh": 0.0, "parting_Al1–N6_Å": 4.04, "bonded": "Al to 3 Al; N to 1 Al; H to 1 Al"}, "after": {"eV_against_the_top_on_the_structures_mesh": -0.4, "parting_Al1–N6_Å": 4.97, "bonded": "Al to 3 Al; N to 2 Al; H to 1 Al"}}, "at_the_top": {"bonds_to_the_slab_Å": {"Al1–Al(s)": [2.6, 2.69, 2.7], "N6–Al(s)": [1.84], "H12–Al(s)": [1.75]}, "own_bonds_Å": {"C2–N6": 1.45, "N6–C7": 1.45, "Al1–H11": 1.6, "Al1–H12": 1.76}, "bader_charge_e": -1.32, "bader_charges_e": {"Al1": 0.99, "C2": 0.34, "N6": -1.38, "C7": 0.33}, "work_function_eV": {"clean": 4.06, "with_it": 4.06}, "largest_move_of_a_slab_atom_Å": 0.43, "wavenumbers_cm-1": "36i 62 88 127 141 176 202 226 251 252 287 340 409 494 526 934 1033 1064 1107 1135 1199 1223 1271 1380 1401 1404 1416 1434 1452 1809 2861 2866 2902 2911 2944 2950", "structure_Å": "Al1 0.00 0.00 2.16; C2 2.14 3.76 2.80; H3 2.81 4.46 3.33; H4 1.44 4.35 2.19; H5 1.54 3.23 3.57; N6 2.89 2.82 1.98; C7 3.78 2.02 2.81; H8 4.52 2.65 3.34; H9 4.33 1.29 2.19; H10 3.21 1.45 3.57; H11 0.70 0.10 3.59; H12 -0.66 1.61 1.89; Al(s) 1.54 -0.31 -0.04; Al(s) -1.30 -1.38 0.38; Al(s) -0.46 1.73 0.15; Al(s) 2.50 2.44 0.23"}}, "notes": ["No barrier was sought between the gas and its adsorbed state."], "run_times": ["a search for a fragment's poses with the learned potential PET-MAD (100 atoms): 473 s on 16 vCPUs (AMD EPYC).", "a search for a step's saddles with the learned potential PET-MAD (100 atoms): 755 s on 16 vCPUs (AMD EPYC).", "rev-vdW-DF2 search for a saddle and its ends in our DFT code, with the learned potential PET-MAD choosing the steps, 2 runs (100 atoms): 483 to 923 s each on 16 vCPUs (AMD EPYC).", "rev-vdW-DF2 relaxation of a slab in our DFT code (88 atoms): 45 s on 16 vCPUs (AMD EPYC).", "rev-vdW-DF2 single point on a slab in our DFT code, with a search for lower electronic states, 3 runs (88 to 100 atoms): 29 to 243 s each on 16 vCPUs (AMD EPYC).", "r²SCAN+rVV10 single point on a slab in our DFT code, with a search for lower electronic states, 2 runs (88 to 100 atoms): 112 to 146 s each on 16 vCPUs (AMD EPYC).", "optB88-vdW single point on a slab in our DFT code, with a search for lower electronic states, 2 runs (88 to 100 atoms): 32 to 92 s each on 16 vCPUs (AMD EPYC, Intel Xeon).", "RPBE single point on a slab in our DFT code, with a search for lower electronic states, 2 runs (88 to 100 atoms): 34 to 130 s each on 16 vCPUs (AMD EPYC, Intel Xeon).", "searches for saddles and their ends with a learned potential, and not DFT (100 atoms): 38 s on one shared H100.", "rev-vdW-DF2 force constants of an adsorbate by finite differences in our DFT code, 2 runs (100 atoms): 2,050 to 2,130 s each on 16 vCPUs (Intel Xeon)."]}